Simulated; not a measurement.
{"formula": "SrMn2As2", "space_group": "P-3m1", "property": "relaxed structure and ground state", "method": {"name": "RPBE", "program": "dft", "in_general": "The crystal is relaxed with density functional theory in a plane-wave PAW code, using RPBE, a GGA functional, with spin. DFT starts from a learned potential's guess (PET-MAD or PET-OMat) where that lies near the starting structure, and from the starting structure too where the guess goes far. A few collinear magnetic orders are tried wherever a moment survives, and the relaxation keeps the starting symmetry unless such an order lowers it. All this is at 0 K, for perfectly ordered crystals, without zero-point energy, spin–orbit coupling, a Hubbard U or long-range dispersion forces."}, "values": {"volume_Å3_per_atom": 23.65, "density_g_per_cm3": 4.88, "formation_energy_eV_per_atom": -0.605, "band_gap_eV": 0.07, "least_direct_gap_eV": 0.82, "magnetic_order": "antiferromagnetic", "net_spin_moment_μB_per_formula_unit": 0.0, "largest_atomic_spin_moment_μB": 3.76}, "structure": {"cell": {"a": 4.307, "c": 7.359}, "sites": [["Sr", "1a", 0, 0, 0], ["Mn", "2d", "1/3", "2/3", 0.3876], ["As", "2d", "1/3", "2/3", 0.7253]], "relaxed_in": "RPBE", "starting_structure": "a calculated one from the Materials Project", "before_relaxation": {"space_group": "P-3m1", "cell": {"a": 4.076, "c": 7.351}, "sites": [["Sr", "1a", 0, 0, 0], ["Mn", "2d", "1/3", "2/3", 0.3877], ["As", "2d", "1/3", "2/3", 0.718]]}}, "notes_on_the_results": {"notes": ["Relaxed SrMn₂As₂: space group P-3m1, 5 atoms in the primitive cell, 23.65 Å³ per atom, 4.88 g/cm³", "Neighbours: Sr has 6 As at 3.20 Å [SrAs₆ octahedron, angles 84 to 96°]. Mn has 4 As (1 at 2.48 and 3 at 2.62 Å) and 3 Mn at 2.99 Å [MnAs₄ tetrahedron]. As has 4 Mn (1 at 2.48 and 3 at 2.62 Å) and 3 Sr at 3.20 Å. The shortest Sr–Mn distance is 3.78 Å.", "Formation energy: −0.605 eV per atom, from fcc Sr (space group Fm-3m, ferromagnetic in RPBE, unlike the real metal), α-Mn (space group I-43m, taken as ferrimagnetic, unlike the real metal) and grey As (space group R-3m).", "Magnetism: antiferromagnetic, with no net moment. Spins are opposed in all of the Mn–Mn pairs at 2.99 Å and in none at 4.31 Å. The spins form alternating (001) layers, 1.6 to 5.7 Å apart. The moments within atomic spheres, whose radii are about 0.4 of each atom's shortest bond and so grow with it, are Mn ±3.76 μB.", "This is the lowest state found from ten collinear starts. On the structure relaxed from parallel spins, rougher runs with fewer k-points give the states these energies in meV per Mn, by the share of Mn–Mn pairs that are opposed: this order (all at 3.14 Å, all at 5.36 Å and all at 6.14 Å), −334; 2/3 at 3.14 Å, 1/3 at 5.36 Å and 1/3 at 6.14 Å, −328; 2/3 at 3.14 Å, 1/3 at 5.36 Å and 2/3 at 6.14 Å, −326; all at 3.14 Å, all at 5.36 Å and none at 6.14 Å, −324; parallel, 0. With each relaxed and with the full k-points, this state lies 389 meV per Mn below parallel spins. The list leaves out further states, from −319 up.", "Band gap (RPBE): 0.07 eV, indirect, from Γ to M. The least direct gap is 0.82 eV, at a point near k = (0.1, 0, 0). Here k is in the reciprocal axes of the conventional cell."]}, "run_times": {"this_calculation": ["The learned potential PET-OMat, first guess at the structure, which DFT may not use (5 atoms): 8 s on 4 vCPUs (Intel Xeon).", "RPBE single point, 11 runs (spin-polarised): from 4 s (5 atoms, 144 k-points) to 12 s (5 atoms, 972 k-points) on 4 vCPUs (AMD EPYC), summing to 87 s.", "RPBE single point, 4 runs (spin-polarised, light settings): from 6 s (10 atoms, 256 k-points) to 9 s (20 atoms, 80 k-points) on 16 vCPUs (AMD EPYC), summing to 28 s.", "RPBE relaxation, 3 runs (5 atoms, spin-polarised): from 8 s (375 k-points, 4 steps) to 20 s (405 k-points, 12 steps) on 4 vCPUs (AMD EPYC), summing to 41 s.", "RPBE single point with band energies (5 atoms, 972 k-points, bands at 237 k-points, spin-polarised): 12 s on 16 vCPUs (AMD EPYC).", "RPBE single point with band energies, 3 runs (5 atoms, 972 k-points, spin-polarised): from 13 s (bands at 21 k-points) to 15 s (bands at 41 k-points) on 4 vCPUs (AMD EPYC), summing to 41 s.", "Together these used 22 vCPU-minutes."]}}